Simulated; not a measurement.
{"formula": "Ca2InNbO6", "space_group": "P2_1/c", "property": "Seebeck coefficient against doping and temperature", "of": {"carriers": "electrons"}, "method": {"name": "Boltzmann equation at a constant relaxation time, on HSE06's bands with spin–orbit coupling, as our own script fitted them to its levels and r²SCAN's", "program": "The DFT code and BoltzTraP2 26.3.1", "known_error": "In our only tests with gaps over 1 eV in r²SCAN, on three oxides and TiCoSb, whose gaps reach 2.2 eV, it fell short of all 14 measured coefficients, typically by a third."}, "notes": ["BoltzTraP2 interpolated the bands from 262 k-points that symmetry leaves distinct, and misses further points near the edges by about 2 meV.", "Each mass is that of one parabolic band with as many electrons and the same conductivity or Seebeck coefficient.", "The values without an axis are for grains of all orientations side by side. In so low a symmetry the axes are the conductivity's principal ones, which are found anew at each doping and temperature.", "While one sign of carrier conducts, the coefficient depends on how the relaxation time changes with energy, and not on its length. The second set of values has scattering in proportion to the density of states, which in doped crystals missed measurements by more, nearly always falling short, and sometimes had the wrong sign.", "Doping only moves the Fermi level in the static crystal's bands, which is crude at 10²¹ per cm³. Phonon drag and polarons are left out, and whether the crystal can be so doped or so heated isn't calculated.", "The remaining notes are on the crystal's structure and ground state.", "In a wide-gap oxide of Ti, V, Nb, Ta, Mo or W, the gap in r²SCAN is typically 0 to 15% below the measured edge of absorption, by our tests."], "structure": {"cell": {"a": 5.512, "b": 5.722, "c": 9.634, "beta": 124.74}, "sites": [["Ca", "4e", 0.2327, 0.0552, 0.7473], ["In", "2a", 0, 0, 0], ["Nb", "2d", 0.5, 0, 0.5], ["O", "4e", 0.1564, 0.1897, 0.4486], ["O", "4e", 0.2547, 0.7123, 0.4403], ["O", "4e", 0.3669, 0.0407, 0.2609]], "relaxed_in": "r²SCAN", "starting_structure": "a calculated one from the Open Quantum Materials Database"}, "values": {"net_doping_per_cm3": [1e+18, 1e+19, 1e+20, 1e+21], "seebeck_coefficient_microvolt_per_K": {"300 K": [-501, -308, -152, -63], "600 K": [-640, -443, -258, -111], "900 K": [-713, -515, -321, -146]}, "seebeck_coefficient_with_scattering_by_density_of_states_microvolt_per_K": {"300 K": [-420, -227, -64, 0], "600 K": [-530, -333, -148, -21], "900 K": [-606, -409, -216, -54]}, "seebeck_coefficient_by_axis_microvolt_per_K": {"best conducting": {"300 K": [-501, -308, -150, -65], "600 K": [-639, -442, -257, -112], "900 K": [-712, -514, -320, -144]}, "second": {"300 K": [-498, -305, -148, -58], "600 K": [-634, -438, -252, -107], "900 K": [-708, -510, -316, -143]}, "third": {"300 K": [-505, -312, -159, -64], "600 K": [-649, -452, -267, -116], "900 K": [-721, -523, -329, -152]}}, "conductivity_over_relaxation_time_1e18_per_ohm_m_s": {"300 K": [0.03, 0.29, 2.7, 19], "600 K": [0.023, 0.23, 2.2, 16], "900 K": [0.017, 0.17, 1.6, 13]}, "conductivity_over_relaxation_time_by_axis_1e18_per_ohm_m_s": {"best conducting": {"300 K": [0.038, 0.37, 3.5, 24], "600 K": [0.029, 0.29, 2.8, 20], "900 K": [0.021, 0.21, 2.0, 16]}, "second": {"300 K": [0.031, 0.31, 2.8, 19], "600 K": [0.024, 0.23, 2.2, 16], "900 K": [0.017, 0.17, 1.6, 12]}, "third": {"300 K": [0.02, 0.2, 1.9, 15], "600 K": [0.017, 0.17, 1.6, 12], "900 K": [0.012, 0.12, 1.2, 9.8]}}, "fermi_level_above_the_conduction_band_bottom_eV": {"300 K": [-0.08, -0.02, 0.06, 0.21], "600 K": [-0.24, -0.12, 0.01, 0.18], "900 K": [-0.44, -0.26, -0.08, 0.13]}, "conductivity_mass_in_electron_masses": {"300 K": [0.95, 0.96, 1.0, 1.4], "600 K": [1.2, 1.2, 1.3, 1.7], "900 K": [1.7, 1.7, 1.8, 2.2]}, "seebeck_mass_in_electron_masses": {"300 K": [1.1, 1.1, 1.3, 2.1], "600 K": [1.6, 1.6, 1.7, 2.1], "900 K": [1.8, 1.8, 1.9, 2.0]}, "highest_power_factor_over_relaxation_time_1e10_W_per_m_K2_s": {"300 K": 8.5, "600 K": 21, "900 K": 28}, "doping_at_that_power_factor_per_cm3": {"300 K": 5e+20, "600 K": 6e+20, "900 K": 7e+20}, "seebeck_coefficient_at_that_power_factor_microvolt_per_K": {"300 K": -89, "600 K": -142, "900 K": -173}, "with_a_coefficient_of_at_least_100_microvolt_per_K": {"highest_power_factor_over_relaxation_time_1e10_W_per_m_K2_s": {"300 K": 8.3}, "doping_at_that_power_factor_per_cm3": {"300 K": 3e+20}, "seebeck_coefficient_at_that_power_factor_microvolt_per_K": {"300 K": -101}}, "gap_of_these_bands_eV": 5.07}, "ground_state": {"method": "r²SCAN", "program": "dft", "energy_above_hull_meV_per_atom": 0, "magnetic_order": "none"}, "notes_on_the_results": {"notes": ["The bands are r²SCAN's, corrected by a fit to HSE06's own levels at 38 k-points. Near the edges the fit misses a point that is left out of it by about 4 meV, on average.", "The bands have a gap of 5.07 eV, against a gap of 4.04 eV in r²SCAN with spin–orbit coupling.", "Within 0.3 eV of their bottom, the conduction bands have minima at Γ (one valley), at the zone-boundary point k = (0.5, 0.5, −0.5) (one valley, 0.08 eV higher) and at the zone-boundary point k = (0.5, 0.5, −0.5) (one valley, 0.12 eV higher). Here k is in the reciprocal axes of the conventional cell. Valleys with a barrier of under 15 meV between them count as one.", "The highest power factor is sought among the dopings of 10¹⁷ to 10²¹ per cm³ that give the coefficient the carriers' own sign, and leave the Fermi level within 0.5 eV of the gap. At 300 K its coefficient is under 100 μV/K in size, so the carriers' own conduction of heat would leave a poor thermoelectric."]}, "run_times": {"this_property": ["r²SCAN+SOC single point with band energies, 7 runs (20 atoms, 36 k-points): from 17 s (bands at 8 k-points) to 42 s (bands at 63 k-points) on 16 vCPUs (AMD EPYC), summing to 3.7 min.", "Gaussian-process model of a hybrid's correction to the bands, 3 runs: 3 to 4 s each on 4 vCPUs (AMD EPYC), summing to 10 s.", "HSE06+SOC single point with band energies, 3 runs (20 atoms, 18 k-points, light settings): from 93 s (bands at 9 k-points) to 1.9 min (bands at 12 k-points) on 16 vCPUs (AMD EPYC), summing to 5.2 min.", "BoltzTraP2, band interpolation and Boltzmann transport (20 atoms, 22 bands, 262 irreducible k-points): 12 s on 4 vCPUs (AMD EPYC).", "BoltzTraP2, band interpolation and search for valleys (20 atoms, 22 bands, 262 irreducible k-points): 5 s on 4 vCPUs (AMD EPYC).", "Together these used 2.4 vCPU-hours."]}}